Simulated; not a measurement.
{"subject": "Diffusion of Ru along the coincidence interface of Cu(111) with C-terminated 3C-SiC(-1-1-1)", "series": ["Solutes and the host's own atoms diffusing along the coincidence interface of Cu(111) with C-terminated 3C-SiC(-1-1-1), in which the moving element changes", "Diffusion of Ru along interfaces of Cu (fcc), in which the liner or cap changes"], "method": "Plane-wave PAW r²SCAN, at a cutoff of 450 eV, with no spin–orbit coupling, zero-point energy, tunnelling or entropy. The periodic cell has 163 sites and one defect, 9.1 Å from its images. Its size is fixed, as are the atoms at its second interface, 14.4 Å away through the Cu and 10.3 Å on the other side. The perfect crystal's cell has 108 sites, and meshes that are about as dense. A learned potential proposed the defect's forms and the hops between them, some of several atoms at once, from 4.5 Å into the Cu, where heights are negative, to 1.0 Å beyond the interface. The guest wasn't tried on the sites of the SiC or inside that, where it may lie lower. An optimiser of ours then relaxed on r²SCAN's forces the forms that might be lowest, and the forms and saddles of the lowest routes, aiming at 0.03 eV/Å, on 6 k-points and with a Gaussian smearing of 0.25 eV. It passed by those of the host's hops that the potential, corrected by the case's DFT results, put about 0.3 eV or more under their route's top. Hops in which atoms pass from site to site in a ring round the cell were left out. Each relaxed hop was traced from end to end, in steps that move no atom by more than about 1 Å, so a short one may have no points but its ends and its top. No frequencies were calculated. Each energy is a single point on 34 k-points, with a search for lower electronic states, extrapolated from a smearing of 0.15 eV. There the program solves a few k-points and interpolates to the rest, and the search's trials take a coarser mesh. The other methods are such single points on r²SCAN's deciding structures, on 34 k-points, scaled to their own volume of Cu: PBEsol (390 eV, lengths × 0.9964) and RPBE (390 eV, lengths × 1.0269). Lengths, charges and moments are r²SCAN's. A route is a chain of hops that carries Ru on without end, at least partly along the named direction, and its migration barrier is its highest point over that defect's lowest form. A guest and its vacancy or extra atom travel together, within about half the cell's width, so routes on which they part are left out. Each activation energy counts from the lowest state in its own cell, so where the interface binds the mover it can have a higher one than the crystal and still carry more. An activation energy adds the cost of forming that defect from the lowest state of Ru in the same cell, with the host's atoms taken from or given to the perfect crystal.", "known_errors": "In random cases without a gap, a second search, twice as hard and on another potential, changed the easiest direction's value by 0.03 eV on average (2% of the mean value), and by over 0.1 eV in 4 of 32, and the other direction's by 0.02 eV on average (1% of the mean value), and by over 0.1 eV in 3 of 32. In tests, mostly of metals' grain boundaries, a new search in a cell of about twice the area changed the easiest direction's value by 0.15 eV on average (8% of the mean value), and by over 0.1 eV in 7 of 12, and the other direction's by 0.13 eV on average (6% of the mean value), and by over 0.1 eV in 3 of 11. One ordered boundary or interface at 0 K isn't a real one, which is more disordered and has many routes.", "lab_check": "This sort missed its lab check, of activation energies along wires' interfaces. Differences between liners or caps were off by 0.39 eV, or 128% of their measured size. Real liners and caps are often amorphous, and ours are crystals.", "clean_interface": {"method": "r²SCAN", "surface_cells_of_wire_and_partner": [13, 9], "angle_between_their_shortest_lattice_vectors_deg": 13.9, "wire_strain_percent": 0, "partner_principal_strains_percent": [-1.4, -1.4], "wire_thickness_A": 14.4, "partner_thickness_A": 10.3, "wire_atoms_in_a_full_layer": 13, "wire_atoms_added_at_the_interface": 0, "wires_outer_layers": [{"atoms": 13, "spacing_from_the_partners_first_layer_A": 1.86}], "pairs_across_the_interface": {"Cu-C": {"shortest_A": 1.98, "within_2.5_A": {"pairs_per_nm2": 26.4, "mean_A": 2.25}}, "Cu-Si": {"shortest_A": 2.51, "within_2.92_A": {"pairs_per_nm2": 16.7, "mean_A": 2.69}}}, "work_of_separation_J_m2": 3.07, "work_of_parting_one_layer_within_the_wire_J_m2": 3.39, "found_by": "learned potentials' searches over translations and the number of the wire's atoms, with the lowest forms relaxed in r²SCAN. The orientation and termination were chosen, and the interface was kept sharp."}, "in_the_perfect_crystal": [{"defect": "Ru on a site", "searched": {"PET-MAD": {"starts": 5, "forms": 1}, "r²SCAN": {"forms": 1}}, "forms": [{"form": "A", "Ru": {"neighbours_A": {"Cu": [2.55, 2.55, 2.55, 2.55, 2.55, 2.56, 2.56, 2.56, 2.56, 2.56, 2.56, 2.56]}, "next_atom_beyond_those_A": 3.58, "Voronoi_volume_A3": 11.8, "from_the_nearest_Cu_site_A": 0.0, "Bader_charge_e": -0.25, "moment_muB": -0.0}, "over_the_lowest_form_eV": {"r²SCAN": 0.0}}], "lowest_form_over_the_lowest_state_of_Ru_here_eV": {"r²SCAN": 0.0, "PBEsol": 0.0, "RPBE": 0.0}}, {"defect": "Ru in place of Cu, with one Cu vacancy", "searched": {"PET-MAD": {"starts": 20, "forms": 6, "paths": 9}, "r²SCAN": {"forms": 6, "paths": 1}}, "forms": [{"form": "A", "Ru": {"neighbours_A": {"Cu": [2.54, 2.55, 2.55, 2.55, 2.55, 2.55, 2.56, 2.56, 2.56, 2.56, 2.56, 2.56]}, "next_atom_beyond_those_A": 3.56, "Voronoi_volume_A3": 11.8, "from_the_nearest_Cu_site_A": 0.02, "Bader_charge_e": -0.25, "moment_muB": -0.0}, "emptiest_Cu_site_before_it_was_emptied": {"neighbours_A": {"Cu": [2.53, 2.53, 2.53, 2.53, 2.53, 2.53, 2.53, 2.53, 2.53, 2.53, 2.53, 2.53]}, "next_atom_beyond_those_A": 3.58, "Voronoi_volume_A3": 11.4}, "nearest_atom_to_that_site_now_A": 2.48, "Ru_to_that_A": 4.36, "over_the_lowest_form_eV": {"r²SCAN": 0.0}}, {"form": "B", "Ru": {"neighbours_A": {"Cu": [2.55, 2.55, 2.55, 2.56, 2.56, 2.56, 2.56, 2.56, 2.56, 2.56, 2.56, 2.56]}, "next_atom_beyond_those_A": 3.57, "Voronoi_volume_A3": 11.8, "from_the_nearest_Cu_site_A": 0.01, "Bader_charge_e": -0.25, "moment_muB": 0.0}, "emptiest_Cu_site_before_it_was_emptied": {"neighbours_A": {"Cu": [2.53, 2.53, 2.53, 2.53, 2.53, 2.53, 2.53, 2.53, 2.53, 2.53, 2.53, 2.53]}, "next_atom_beyond_those_A": 3.58, "Voronoi_volume_A3": 11.4}, "nearest_atom_to_that_site_now_A": 2.49, "Ru_to_that_A": 5.65, "over_the_lowest_form_eV": {"r²SCAN": 0.05}}, {"form": "C", "Ru": {"neighbours_A": {"Cu": [2.55, 2.55, 2.55, 2.55, 2.56, 2.56, 2.56, 2.56, 2.56, 2.56, 2.56, 2.58]}, "next_atom_beyond_those_A": 3.57, "Voronoi_volume_A3": 11.8, "from_the_nearest_Cu_site_A": 0.01, "Bader_charge_e": -0.25, "moment_muB": -0.0}, "emptiest_Cu_site_before_it_was_emptied": {"neighbours_A": {"Cu": [2.53, 2.53, 2.53, 2.53, 2.53, 2.53, 2.53, 2.53, 2.53, 2.53, 2.53, 2.53]}, "next_atom_beyond_those_A": 3.58, "Voronoi_volume_A3": 11.4}, "nearest_atom_to_that_site_now_A": 2.46, "Ru_to_that_A": 5.04, "over_the_lowest_form_eV": {"r²SCAN": 0.1}}, {"form": "D", "Ru": {"neighbours_A": {"Cu": [2.52, 2.52, 2.52, 2.52, 2.55, 2.55, 2.57, 2.57, 2.58, 2.58, 2.58]}, "next_atom_beyond_those_A": 3.49, "Voronoi_volume_A3": 12.7, "from_the_nearest_Cu_site_A": 0.06, "Bader_charge_e": -0.23, "moment_muB": 0.0}, "emptiest_Cu_site_before_it_was_emptied": {"neighbours_A": {"Cu": [2.53, 2.53, 2.53, 2.53, 2.53, 2.53, 2.53, 2.53, 2.53, 2.53, 2.53, 2.53]}, "next_atom_beyond_those_A": 3.58, "Voronoi_volume_A3": 11.4}, "nearest_atom_to_that_site_now_A": 2.46, "Ru_to_that_A": 2.46, "over_the_lowest_form_eV": {"r²SCAN": 0.13}}], "lowest_form_over_the_lowest_state_of_Ru_here_eV": {"r²SCAN": 1.13, "PBEsol": 1.23, "RPBE": 0.98}, "main_hops": [{"hop": 1, "between_forms": ["D", "D"], "atoms_that_move_A": [["Ru", 2.4]], "Ru_at_the_top": {"neighbours_A": {"Cu": [2.41, 2.41, 2.41, 2.41, 2.73, 2.73, 2.73, 2.73]}, "next_atom_beyond_those_A": 3.28, "Voronoi_volume_A3": 14.8, "Bader_charge_e": -0.03, "moment_muB": 1.37}, "top_over_its_two_ends_eV": {"r²SCAN": [1.14, 1.14]}, "top_over_the_lowest_form_eV": {"r²SCAN": 1.26}}], "lowest_route_in_any_direction": {"hops_in_a_repeat": 5, "repeat_A": 2.53, "highest_hop": 1, "migration_barrier_eV": {"r²SCAN": 1.26, "PBEsol": 1.33, "RPBE": 1.22}}}, {"defect": "Ru as an interstitial, or on a site beside an interstitial Cu atom", "not_calculated": "The learned potential put this defect's forms, and any routes that it found, over 1 eV above another's."}], "at_the_interface": [{"defect": "Ru on a site", "searched": {"PET-MAD": {"starts": 26, "forms": 10}, "r²SCAN": {"forms": 5}}, "forms": [{"form": "A", "Ru": {"height_A": -3.04, "neighbours_A": {"Cu": [2.51, 2.53, 2.54, 2.54, 2.55, 2.55, 2.55, 2.55, 2.56, 2.57, 2.57, 2.58]}, "next_atom_beyond_those_A": 3.51, "Voronoi_volume_A3": 11.7, "from_the_nearest_Cu_site_A": 0.11, "Bader_charge_e": -0.26, "moment_muB": 0.0}, "over_the_lowest_form_eV": {"r²SCAN": 0.0}}, {"form": "B", "Ru": {"height_A": -0.77, "neighbours_A": {"C": [2.34, 2.35, 2.54], "Si": [2.43], "Cu": [2.51, 2.52, 2.56, 2.57, 2.58, 2.62, 2.62, 2.65, 2.67]}, "next_atom_beyond_those_A": 3.63, "Voronoi_volume_A3": 11.4, "from_the_nearest_Cu_site_A": 0.36, "Bader_charge_e": 0.1, "moment_muB": 0.0}, "over_the_lowest_form_eV": {"r²SCAN": 0.04}}], "lowest_form_over_the_lowest_state_of_Ru_here_eV": {"r²SCAN": 0.0, "PBEsol": 0.0, "RPBE": 0.0}}, {"defect": "Ru in place of Cu, with one Cu vacancy", "searched": {"PET-MAD": {"starts": 240, "forms": 215, "paths": 250}, "r²SCAN": {"forms": 27, "paths": 10, "further_tops_looked_at": 13}}, "forms": [{"form": "A", "Ru": {"height_A": -3.02, "neighbours_A": {"Cu": [2.52, 2.53, 2.54, 2.54, 2.55, 2.55, 2.56, 2.56, 2.56, 2.57, 2.58, 2.59]}, "next_atom_beyond_those_A": 3.5, "Voronoi_volume_A3": 11.8, "from_the_nearest_Cu_site_A": 0.11, "Bader_charge_e": -0.25, "moment_muB": 0.0}, "emptiest_Cu_site_before_it_was_emptied": {"height_A": -0.91, "neighbours_A": {"C": [2.29, 2.49, 2.94], "Cu": [2.43, 2.47, 2.47, 2.52, 2.55, 2.56, 2.57, 2.57, 2.61], "Si": [2.51]}, "next_atom_beyond_those_A": 3.51, "Voronoi_volume_A3": 11.3}, "nearest_atom_to_that_site_now_A": 2.29, "Ru_to_that_A": 4.32, "over_the_lowest_form_eV": {"r²SCAN": 0.0}}, {"form": "B", "Ru": {"height_A": -0.77, "neighbours_A": {"C": [2.31, 2.35, 2.58], "Si": [2.44], "Cu": [2.51, 2.52, 2.58, 2.6, 2.6, 2.6, 2.64, 2.64, 2.66]}, "next_atom_beyond_those_A": 3.63, "Voronoi_volume_A3": 11.5, "from_the_nearest_Cu_site_A": 0.36, "Bader_charge_e": 0.12, "moment_muB": 0.0}, "emptiest_Cu_site_before_it_was_emptied": {"height_A": -0.87, "neighbours_A": {"C": [2.27, 2.46, 2.89], "Cu": [2.42, 2.49, 2.49, 2.54, 2.56, 2.57, 2.58, 2.6, 2.61], "Si": [2.71]}, "next_atom_beyond_those_A": 3.08, "Voronoi_volume_A3": 11.4}, "nearest_atom_to_that_site_now_A": 2.2, "Ru_to_that_A": 4.15, "over_the_lowest_form_eV": {"r²SCAN": 0.04}}, {"form": "C", "Ru": {"height_A": -3.03, "neighbours_A": {"Cu": [2.52, 2.54, 2.55, 2.55, 2.55, 2.55, 2.55, 2.55, 2.56, 2.57, 2.58, 2.59]}, "next_atom_beyond_those_A": 3.52, "Voronoi_volume_A3": 11.8, "from_the_nearest_Cu_site_A": 0.03, "Bader_charge_e": -0.25, "moment_muB": -0.0}, "emptiest_Cu_site_before_it_was_emptied": {"height_A": -0.91, "neighbours_A": {"C": [2.29, 2.49, 2.94], "Cu": [2.43, 2.47, 2.47, 2.52, 2.55, 2.56, 2.57, 2.57, 2.61], "Si": [2.51]}, "next_atom_beyond_those_A": 3.51, "Voronoi_volume_A3": 11.3}, "nearest_atom_to_that_site_now_A": 2.3, "Ru_to_that_A": 4.39, "over_the_lowest_form_eV": {"r²SCAN": 0.06}}, {"form": "D", "Ru": {"height_A": -0.73, "neighbours_A": {"C": [2.25, 2.35, 2.55], "Cu": [2.53, 2.55, 2.55, 2.57, 2.59, 2.64, 2.71, 2.71], "Si": [2.74]}, "next_atom_beyond_those_A": 2.9, "Voronoi_volume_A3": 12.1, "from_the_nearest_Cu_site_A": 0.46, "Bader_charge_e": 0.22, "moment_muB": 0.0}, "emptiest_Cu_site_before_it_was_emptied": {"height_A": -0.96, "neighbours_A": {"C": [2.04], "Cu": [2.43, 2.46, 2.53, 2.54, 2.54, 2.54, 2.55, 2.55, 2.6]}, "next_atom_beyond_those_A": 2.83, "Voronoi_volume_A3": 11.3}, "nearest_atom_to_that_site_now_A": 2.02, "Ru_to_that_A": 2.11, "over_the_lowest_form_eV": {"r²SCAN": 0.45}}, {"form": "E", "Ru": {"height_A": -0.97, "neighbours_A": {"C": [2.05]}, "next_atom_beyond_those_A": 2.49, "Voronoi_volume_A3": 12.7, "from_the_nearest_Cu_site_A": 0.05, "Bader_charge_e": 0.13, "moment_muB": 1.19}, "emptiest_Cu_site_before_it_was_emptied": {"height_A": -0.87, "neighbours_A": {"C": [2.27, 2.46, 2.89], "Cu": [2.42, 2.49, 2.49, 2.54, 2.56, 2.57, 2.58, 2.6, 2.61], "Si": [2.71]}, "next_atom_beyond_those_A": 3.08, "Voronoi_volume_A3": 11.4}, "nearest_atom_to_that_site_now_A": 2.3, "Ru_to_that_A": 2.51, "over_the_lowest_form_eV": {"r²SCAN": 0.64}}], "lowest_form_over_the_lowest_state_of_Ru_here_eV": {"r²SCAN": 0.51, "PBEsol": 0.63, "RPBE": 0.42}, "main_hops": [{"hop": 1, "between_forms": ["one that isn't listed", "one that isn't listed"], "atoms_that_move_A": [["Ru", 2.49]], "Ru_at_the_top": {"height_A": -0.8, "neighbours_A": {"C": [2.25, 2.26], "Cu": [2.37, 2.4, 2.48, 2.76, 2.78], "Si": [2.55]}, "next_atom_beyond_those_A": 2.95, "Voronoi_volume_A3": 13.9, "Bader_charge_e": 0.31, "moment_muB": 1.32}, "top_over_the_lowest_form_eV": {"r²SCAN": 1.29}}, {"hop": 2, "between_forms": ["one that isn't listed", "one that isn't listed"], "atoms_that_move_A": [["Cu", 1.94], ["Cu", 1.86], ["Ru", 1.34], ["Cu", 1.31], ["Cu", 1.07], ["Cu", 0.98]], "Ru_at_the_top": {"height_A": -0.77, "neighbours_A": {"C": [2.18, 2.53, 2.57], "Cu": [2.41, 2.51, 2.52, 2.64, 2.72, 2.73], "Si": [2.81, 2.85]}, "next_atom_beyond_those_A": 2.91, "Voronoi_volume_A3": 13.3, "Bader_charge_e": 0.29, "moment_muB": 0.99}, "top_over_the_lowest_form_eV": {"r²SCAN": 1.31}}, {"hop": 3, "between_forms": ["E", "D"], "atoms_that_move_A": [["Ru", 2.08]], "Ru_at_the_top": {"height_A": -0.89, "neighbours_A": {"C": [2.07], "Cu": [2.4, 2.47, 2.51, 2.58, 2.75, 2.75]}, "next_atom_beyond_those_A": 2.83, "Voronoi_volume_A3": 13.5, "Bader_charge_e": 0.23, "moment_muB": 1.44}, "top_over_its_two_ends_eV": {"r²SCAN": [0.75, 0.93]}, "top_over_the_lowest_form_eV": {"r²SCAN": 1.39}}], "lowest_route_along_[-101]": {"highest_hop": 3, "migration_barrier_eV": {"r²SCAN": 1.39, "PBEsol": 1.57, "RPBE": 1.31}}, "lowest_route_along_[1-21]": {"highest_hop": 3, "migration_barrier_eV": {"r²SCAN": 1.39, "PBEsol": 1.57, "RPBE": 1.31}}}, {"defect": "Ru as an interstitial, or on a site beside an interstitial Cu atom", "not_calculated": "The learned potential put this defect's forms, and any routes that it found, over 1 eV above another's."}], "result": {"in the perfect crystal": {"carried_in_r²SCAN_by": "Ru in place of Cu, with one Cu vacancy", "activation_energy_eV": {"r²SCAN": 2.39, "PBEsol": 2.56, "RPBE": 2.2}}, "along [-101]": {"carried_in_r²SCAN_by": "Ru in place of Cu, with one Cu vacancy", "activation_energy_eV": {"r²SCAN": 1.9, "PBEsol": 2.2, "RPBE": 1.73}}, "along [1-21]": {"carried_in_r²SCAN_by": "Ru in place of Cu, with one Cu vacancy", "activation_energy_eV": {"r²SCAN": 1.9, "PBEsol": 2.2, "RPBE": 1.73}}, "segregation_energy_eV_negative_if_bound": {"r²SCAN": -0.17, "PBEsol": -0.19, "RPBE": -0.18}, "easiest_top_over_the_lowest_state_in_the_perfect_crystal_eV": {"r²SCAN": 1.73, "PBEsol": 2.01, "RPBE": 1.54}, "easiest_direction_less_the_perfect_crystal_eV": {"r²SCAN": -0.5, "PBEsol": -0.36, "RPBE": -0.47}, "agreement": "The methods agree on the sign. In r²SCAN, PBEsol and RPBE the activation energy is lower along the interface. They span 0.14 eV, or 28% of the largest.", "with_the_segregation_energy_counted": {"about": "That difference plus the segregation energy is the change in the activation energy of the flux of Ru, while it's dilute and in equilibrium with the perfect crystal. A strongly bound one soon fills its sites, and then gains less.", "easiest_direction_less_the_perfect_crystal_eV": {"r²SCAN": -0.67, "PBEsol": -0.56, "RPBE": -0.66}, "agreement": "The methods agree on the sign. In r²SCAN, PBEsol and RPBE that flux has a lower activation energy along the interface. They span 0.11 eV, or 16% of the largest."}, "log10_rates": {"about": "The common logarithm of (kT/h) exp(−E/kT), per second, with that activation energy as E. The prefactor is assumed, and entropies and correlation are left out, so it may be off by a few powers of ten.", "at_100_C": {"easiest direction": {"r²SCAN": -12.8, "PBEsol": -16.8, "RPBE": -10.5, "spread": 6.3}, "perfect crystal": {"r²SCAN": -19.4, "PBEsol": -21.7, "RPBE": -16.8, "spread": 4.9}}, "at_400_C": {"easiest direction": {"r²SCAN": -1.1, "PBEsol": -3.3, "RPBE": 0.2, "spread": 3.5}, "perfect crystal": {"r²SCAN": -4.7, "PBEsol": -6.0, "RPBE": -3.3, "spread": 2.7}}}}, "structures": {"of": "Ru in place of Cu, with one Cu vacancy, at the interface, relaxed in r²SCAN", "cell_A": [[8.8487, 2.1895, 0.0], [-6.3205, 6.5684, 0.0], [0.0, 0.0, 24.6943]], "interface_at_z_A": 12.35, "symbols": "C C C C C C C C C Si Si Si Si Si Si Si Si Si Cu Cu Cu Cu Cu Cu Cu Cu Cu Cu Cu Cu Cu C C C C C C C C C Si Si Si Si Si Si Si Si Si C C C C C C C C C Si Si Si Si Si Si Si Si Si C C C C C C C C C Si Si Si Si Si Si Si Si Si Cu Cu Cu Cu Cu Cu Cu Cu Cu Cu Cu Cu Cu Cu Cu Cu Cu Cu Cu Cu Cu Cu Cu Cu Cu Cu Cu Cu Cu Cu Cu Cu Cu Cu Cu Cu Cu Cu Cu Cu Cu Cu Cu Cu Cu Cu Cu Cu Cu Cu Cu Cu Cu Cu Cu Cu Cu Cu Cu Cu Cu Cu Cu Cu Cu Cu Cu Cu Cu Cu Cu Cu Cu Cu Cu Cu Ru", "lowest_form_A": [[4.63, 6.55, 20.83], [0.0, 0.0, 20.83], [1.68, 5.85, 20.83], [-2.1, 2.19, 20.83], [5.89, 1.47, 20.83], [-1.26, 5.11, 20.84], [3.79, 3.65, 20.83], [-3.38, 7.29, 20.83], [0.86, 2.93, 20.83], [-2.52, 3.89, 21.5], [-4.64, 6.06, 21.48], [3.36, 5.35, 21.5], [-0.4, 1.71, 21.48], [1.25, 7.56, 21.48], [0.43, 4.63, 21.5], [5.48, 3.18, 21.5], [-1.69, 6.81, 21.5], [2.54, 2.43, 21.5], [5.08, 4.35, 23.7], [3.79, 6.54, 23.66], [0.0, 0.0, 23.53], [-1.2, 2.2, 23.7], [-2.51, 4.33, 23.79], [-3.81, 6.51, 23.7], [1.3, 2.2, 23.66], [0.04, 4.42, 23.79], [-1.32, 6.58, 23.79], [3.76, 2.18, 23.7], [2.54, 4.41, 23.7], [1.23, 6.62, 23.7], [6.3, 2.21, 23.66], [-0.42, 8.05, 13.31], [3.78, 3.67, 13.25], [2.96, 0.76, 13.28], [1.69, 5.85, 13.32], [0.82, 2.95, 13.28], [-0.01, 0.03, 13.35], [-1.23, 5.14, 13.21], [6.71, 4.4, 13.24], [-4.22, 4.41, 13.27], [1.27, 7.56, 13.89], [5.48, 3.18, 13.88], [-1.67, 6.82, 13.88], [3.38, 5.39, 13.88], [2.51, 2.46, 13.88], [-4.64, 6.1, 13.88], [0.42, 4.66, 13.91], [-0.45, 1.73, 13.88], [-2.53, 3.94, 13.78], [5.47, 3.18, 15.79], [3.37, 5.37, 15.79], [2.52, 2.45, 15.78], [1.26, 7.56, 15.8], [0.42, 4.64, 15.81], [-0.43, 1.73, 15.79], [-1.68, 6.82, 15.79], [-2.52, 3.92, 15.74], [-4.63, 6.1, 15.79], [7.16, 2.69, 16.41], [5.07, 4.89, 16.4], [4.21, 1.96, 16.41], [2.95, 7.07, 16.41], [2.11, 4.15, 16.42], [1.26, 1.23, 16.4], [-0.0, 6.34, 16.42], [-0.85, 3.43, 16.41], [-2.95, 5.6, 16.4], [5.06, 4.88, 18.3], [2.95, 7.06, 18.31], [2.11, 4.15, 18.31], [7.16, 2.69, 18.31], [-0.0, 6.34, 18.32], [-0.84, 3.42, 18.31], [4.21, 1.96, 18.31], [-2.95, 5.6, 18.31], [1.26, 1.23, 18.31], [-2.1, 2.2, 18.93], [4.64, 6.57, 18.93], [3.8, 3.66, 18.93], [-0.0, 0.01, 18.92], [1.68, 5.85, 18.93], [0.85, 2.93, 18.93], [5.9, 1.47, 18.93], [-1.26, 5.12, 18.94], [-3.37, 7.3, 18.93], [6.33, 3.64, 1.1], [5.04, 5.81, 1.11], [-5.06, 5.81, 1.05], [0.02, 1.43, 1.05], [-1.25, 3.63, 1.12], [-2.53, 5.81, 1.13], [2.55, 1.42, 1.09], [1.29, 3.62, 1.11], [0.0, 5.83, 1.12], [5.07, 1.46, 1.11], [3.8, 3.63, 1.11], [2.52, 5.81, 1.09], [1.27, 8.03, 1.06], [7.6, 2.89, 3.14], [-2.51, 2.88, 3.17], [-3.78, 5.07, 3.16], [1.28, 0.68, 3.14], [0.02, 2.87, 3.16], [-1.25, 5.07, 3.18], [-2.5, 7.26, 3.17], [2.55, 2.86, 3.16], [1.28, 5.06, 3.17], [0.02, 7.27, 3.16], [5.07, 2.9, 3.17], [3.8, 5.07, 3.16], [2.54, 7.26, 3.13], [-2.51, 4.32, 5.24], [-3.76, 6.51, 5.21], [1.29, 2.12, 5.22], [0.02, 4.31, 5.24], [-1.23, 6.51, 5.23], [3.82, 2.13, 5.23], [2.55, 4.3, 5.22], [1.29, 6.5, 5.21], [6.34, 2.14, 5.21], [5.07, 4.33, 5.24], [3.81, 6.51, 5.21], [0.02, -0.06, 5.2], [-1.24, 2.13, 5.23], [-1.25, 3.57, 7.31], [-2.48, 5.77, 7.3], [2.58, 1.38, 7.29], [1.29, 3.55, 7.3], [0.05, 5.75, 7.3], [5.1, 1.39, 7.3], [3.82, 3.57, 7.3], [2.56, 5.72, 7.26], [1.28, 7.95, 7.26], [6.34, 3.58, 7.3], [5.08, 5.78, 7.3], [-5.01, 5.78, 7.24], [0.02, 1.38, 7.28], [0.0, 2.81, 9.36], [-1.22, 4.99, 9.38], [-2.46, 7.22, 9.38], [2.58, 2.82, 9.38], [1.3, 4.95, 9.39], [0.04, 7.16, 9.36], [5.09, 2.82, 9.39], [3.85, 4.99, 9.38], [7.6, 2.82, 9.35], [-2.52, 2.84, 9.38], [-3.7, 5.06, 9.34], [1.31, 0.67, 9.36], [1.21, 2.16, 11.42], [-0.08, 4.22, 11.5], [-1.23, 6.33, 11.44], [3.82, 2.06, 11.51], [2.64, 4.28, 11.5], [1.41, 6.36, 11.41], [6.33, 1.94, 11.4], [5.11, 4.25, 11.51], [4.02, 6.53, 11.38], [0.03, -0.12, 11.38], [-1.34, 2.05, 11.38], [-3.75, 6.54, 11.42], [2.59, 7.19, 9.33]], "top_of_the_easiest_route_A": [[4.63, 6.55, 20.83], [0.0, 0.0, 20.83], [1.68, 5.85, 20.83], [-2.1, 2.19, 20.83], [5.89, 1.47, 20.83], [-1.26, 5.11, 20.84], [3.79, 3.65, 20.83], [-3.38, 7.29, 20.83], [0.86, 2.93, 20.83], [-2.52, 3.89, 21.5], [-4.64, 6.06, 21.48], [3.36, 5.35, 21.5], [-0.4, 1.71, 21.48], [1.25, 7.56, 21.48], [0.43, 4.63, 21.5], [5.48, 3.18, 21.5], [-1.69, 6.81, 21.5], [2.54, 2.43, 21.5], [5.08, 4.35, 23.7], [3.79, 6.54, 23.66], [0.0, 0.0, 23.53], [-1.2, 2.2, 23.7], [-2.51, 4.33, 23.79], [-3.81, 6.51, 23.7], [1.3, 2.2, 23.66], [0.04, 4.42, 23.79], [-1.32, 6.58, 23.79], [3.76, 2.18, 23.7], [2.54, 4.41, 23.7], [1.23, 6.62, 23.7], [6.3, 2.21, 23.66], [-0.42, 7.99, 13.25], [3.79, 3.61, 13.27], [2.95, 0.69, 13.33], [1.68, 5.8, 13.28], [0.85, 2.9, 13.34], [0.0, -0.03, 13.31], [-1.28, 5.09, 13.28], [6.74, 4.34, 13.26], [-4.2, 4.34, 13.26], [1.26, 7.51, 13.87], [5.48, 3.12, 13.87], [-1.69, 6.79, 13.91], [3.37, 5.31, 13.84], [2.55, 2.39, 13.91], [-4.64, 6.05, 13.88], [0.42, 4.62, 13.9], [-0.42, 1.66, 13.88], [-2.52, 3.85, 13.89], [5.48, 3.14, 15.78], [3.37, 5.33, 15.76], [2.53, 2.42, 15.81], [1.26, 7.52, 15.78], [0.42, 4.61, 15.8], [-0.42, 1.69, 15.79], [-1.68, 6.8, 15.8], [-2.53, 3.87, 15.79], [-4.63, 6.06, 15.79], [7.16, 2.66, 16.41], [5.05, 4.85, 16.4], [4.22, 1.93, 16.42], [2.95, 7.03, 16.4], [2.11, 4.13, 16.41], [1.26, 1.19, 16.41], [0.0, 6.32, 16.43], [-0.84, 3.39, 16.42], [-2.95, 5.58, 16.42], [5.06, 4.85, 18.3], [2.95, 7.04, 18.3], [2.11, 4.13, 18.31], [7.16, 2.67, 18.31], [-0.0, 6.32, 18.32], [-0.84, 3.4, 18.31], [4.21, 1.94, 18.32], [-2.95, 5.58, 18.31], [1.26, 1.2, 18.31], [-2.1, 2.18, 18.93], [4.63, 6.55, 18.93], [3.79, 3.64, 18.94], [0.0, -0.01, 18.93], [1.68, 5.84, 18.94], [0.85, 2.91, 18.93], [5.9, 1.46, 18.94], [-1.26, 5.1, 18.94], [-3.37, 7.28, 18.94], [6.33, 3.7, 1.09], [5.04, 5.86, 1.11], [-5.07, 5.86, 1.05], [0.02, 1.49, 1.05], [-1.24, 3.68, 1.12], [-2.53, 5.86, 1.12], [2.54, 1.48, 1.08], [1.29, 3.67, 1.11], [0.0, 5.88, 1.12], [5.07, 1.51, 1.11], [3.8, 3.68, 1.11], [2.52, 5.87, 1.09], [1.27, 8.08, 1.05], [7.61, 2.98, 3.13], [-2.52, 2.98, 3.16], [-3.79, 5.16, 3.15], [1.28, 0.78, 3.12], [0.02, 2.97, 3.15], [-1.25, 5.17, 3.17], [-2.51, 7.36, 3.15], [2.55, 2.97, 3.16], [1.28, 5.16, 3.16], [0.02, 7.37, 3.16], [5.08, 2.99, 3.16], [3.8, 5.17, 3.17], [2.54, 7.36, 3.14], [-2.52, 4.46, 5.22], [-3.78, 6.65, 5.19], [1.29, 2.27, 5.2], [0.02, 4.46, 5.22], [-1.24, 6.66, 5.21], [3.83, 2.27, 5.21], [2.55, 4.46, 5.22], [1.29, 6.65, 5.22], [6.35, 2.28, 5.22], [5.08, 4.47, 5.23], [3.81, 6.65, 5.23], [0.02, 0.08, 5.2], [-1.24, 2.28, 5.2], [-1.24, 3.77, 7.28], [-2.52, 5.96, 7.25], [2.56, 1.55, 7.23], [1.29, 3.75, 7.26], [0.04, 5.96, 7.28], [5.11, 1.57, 7.28], [3.85, 3.76, 7.27], [2.57, 5.92, 7.31], [1.3, 8.14, 7.28], [6.37, 3.78, 7.27], [5.08, 5.95, 7.32], [-5.04, 5.95, 7.27], [0.02, 1.59, 7.26], [0.04, 3.09, 9.37], [-1.31, 5.33, 9.28], [-2.49, 7.48, 9.32], [2.61, 3.0, 9.24], [1.28, 5.18, 9.34], [0.08, 7.42, 9.39], [5.17, 3.08, 9.32], [3.83, 5.17, 9.45], [2.56, 7.39, 9.34], [7.65, 3.07, 9.34], [-2.47, 3.12, 9.38], [-3.82, 5.3, 9.36], [1.27, 0.91, 9.32], [-0.43, 4.82, 11.39], [-1.28, 7.1, 11.45], [3.93, 2.88, 11.37], [1.41, 6.44, 11.39], [6.48, 2.4, 11.43], [5.4, 4.75, 11.54], [3.83, 6.67, 11.4], [0.1, 0.08, 11.34], [-1.01, 2.36, 11.43], [-2.72, 5.04, 11.53], [-3.8, 7.35, 11.39], [1.52, 3.43, 11.46]]}, "run_times": ["search for forms and paths on the learned potential PET-MAD, 17 runs (107 to 163 atoms): 1 to 2,925 s each on 8 vCPUs (AMD EPYC, AMD EPYC 9755, Intel Xeon).", "search for forms and paths on the learned potential PET-MAD, 2 runs (162 to 164 atoms): 2,392 to 7,439 s each on 16 vCPUs (Intel Xeon, Intel Xeon 6975P-C).", "force constants on the learned potential PET-MAD, from which DFT's optimiser starts, 17 runs (162 to 163 atoms): 64 to 373 s each on 8 vCPUs (AMD EPYC 9755).", "r²SCAN relaxations of forms, paths and saddles in the DFT code, 19 runs (162 to 163 atoms): 16 to 395 s each on one H100.", "r²SCAN single point, with a search for lower electronic states, in the DFT code, 17 runs (107 to 163 atoms): 31 to 55 s each on one H100.", "PBEsol stresses of the perfect crystal, for its lattice, in the DFT code (1 atoms): 4 s on 16 vCPUs (AMD EPYC).", "PBEsol single point, with a search for lower electronic states, in the DFT code, 6 runs (108 to 163 atoms): 27 to 44 s each on one H100.", "RPBE stresses of the perfect crystal, for its lattice, in the DFT code (1 atoms): 5 s on 16 vCPUs (AMD EPYC).", "RPBE single point, with a search for lower electronic states, in the DFT code, 6 runs (108 to 163 atoms): 24 to 30 s each on one H100.", "PBEsol single point, with a search for lower electronic states, in the DFT code (163 atoms): 26 s on one H200.", "RPBE single point, with a search for lower electronic states, in the DFT code (163 atoms): 27 s on one H200.", "r²SCAN relaxations of forms, paths and saddles in the DFT code, 7 runs (107 to 108 atoms): 572 to 1,474 s each on 8 vCPUs (AMD EPYC 9755).", "PBEsol single point, with a search for lower electronic states, in the DFT code, 3 runs (107 atoms): 393 to 617 s each on 16 vCPUs (AMD EPYC 9755, Intel Xeon 6975P-C).", "RPBE single point, with a search for lower electronic states, in the DFT code, 3 runs (107 atoms): 580 to 1,853 s each on 16 vCPUs (AMD EPYC 9755).", "r²SCAN single point, with a search for lower electronic states, in the DFT code (108 atoms): 371 s on 16 vCPUs (AMD EPYC).", "PBEsol single point, with a search for lower electronic states, in the DFT code (108 atoms): 364 s on 8 vCPUs (AMD EPYC).", "RPBE single point, with a search for lower electronic states, in the DFT code (108 atoms): 389 s on 8 vCPUs (AMD EPYC)."]}